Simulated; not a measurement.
{"formula": "ZrO2", "space_group": "Pca2_1", "property": "piezoelectric response", "method": {"name": "r²SCAN, from the Berry phases and stresses of strained cells, the Born charges and the vibrations at Γ, at 0 K", "program": "dft", "known_error": "In our tests of r²SCAN on three crystals like wurtzite, d₃₃ was 2 to 20% from the measured one, and a soft crystal's coefficients, or those whose electrons' and atoms' parts largely cancel, can be much further off."}, "notes": ["The coefficients are the independent ones of one domain, in Voigt's notation, with x along a and y in the plane of a and b. e is for a held strain, and d for a free crystal.", "The remaining notes are on the crystal's structure and ground state.", "The gap in r²SCAN is typically 20 to 30% too narrow, by our tests."], "structure": {"cell": {"a": 5.287, "b": 5.073, "c": 5.098}, "sites": [["Zr", "4a", 0.0306, 0.2335, 0], ["O", "4a", 0.1341, 0.4322, 0.3584], ["O", "4a", 0.2294, 0.9636, 0.7512]], "relaxed_in": "r²SCAN", "starting_structure": "a calculated one from the Materials Project"}, "values": {"largest_longitudinal_e_C_per_m2": 1.52, "largest_longitudinal_d_pC_per_N": 3.3, "largest_shear_d_pC_per_N": 8.6, "size_of_hydrostatic_d_pC_per_N": 8.6, "largest_longitudinal_g_mV_m_per_N": 14.8, "largest_thickness_coupling_k2_percent": 2.9, "largest_shear_thickness_coupling_k2_percent": 2.5, "largest_clamped_film_e31f_C_per_m2": 1.54, "largest_harvesting_figure_GPa": 9.5, "e_C_per_m2": {"e15": 0.3, "e24": -0.75, "e31": 1.95, "e32": 1.91, "e33": 1.49}, "d_pC_per_N": {"d15": 3.6, "d24": -8.6, "d31": 3.8, "d32": 3.0, "d33": 1.9}, "elastic_constants_GPa": {"C11": 357, "C12": 137, "C13": 104, "C22": 389, "C23": 127, "C33": 381, "C44": 86.3, "C55": 84.3, "C66": 122}}, "ground_state": {"method": "r²SCAN", "program": "dft", "energy_above_hull_meV_per_atom": 17, "magnetic_order": "none"}, "notes_on_the_results": {"notes": ["The longitudinal e is largest in size along (x, y, z) = (0.45, 0.00, 0.89), at +1.52 C/m². Of that, −0.31 comes from the electrons with the atoms held, and +1.83 from the atoms' shifts, to which the vibration at 121 cm⁻¹ (77% O and 23% Zr, by kinetic energy) gives +1.22.", "A plate's most nearly longitudinal thickness vibration has a coupling k² of up to 2.9%, with the plate's normal along (x, y, z) = (0.65, 0.00, 0.76). Along it, the static permittivity with the cell held is 25.2, and the stiffness against stretching is 324 GPa. A shear thickness vibration's k² is up to 2.5%, with the normal along b.", "In a film that its substrate holds in the plane, the transverse coefficient e₃₁,f, which is the charge on its faces for a stretch in the plane, is up to 1.54 C/m² in size, with the film's normal along c. The harvesting figure e₃₁,f²/ε is up to 9.5 GPa, with the normal along c, where the film's relative permittivity is 28.3.", "In size, the largest longitudinal d is 3.3 pC/N, along (x, y, z) = (0.74, 0.00, 0.67). The largest voltage coefficient g of a plate with electrodes on its faces, which is d over the free crystal's permittivity, both along its normal, is 14.8 mV m/N, along (x, y, z) = (0.79, 0.00, 0.61). The largest shear coefficient of any cut is 8.6 pC/N in size, with the field along b, and the shear in a plane that contains the field. The hydrostatic coefficient, which is the polarisation that an equal pressure on all sides gives, is 8.6 pC/N in size. For a field along the polar axis, in whichever sense gives the larger result, the least of the three principal strain coefficients is 1.9 pC/N, so the crystal swells in every direction.", "The remaining notes are on the crystal's structure and ground state.", "The crystal lies 17 meV per atom above another structure of this formula, a measured one (COD 2300296) in space group P2_1/c."]}, "run_times": {"this_property": ["r²SCAN DFPT Γ-point phonons, permittivity and Born charges with their ground state (12 atoms, 72 k-points, 288-point k-mesh for the field's response in a reduced basis): 1.7 min on 16 vCPUs (AMD EPYC).", "r²SCAN single point with Berry-phase polarisation, 7 runs (12 atoms, 5×5×5 k-mesh): 10 to 15 s each on 4 vCPUs (AMD EPYC), summing to 1.7 min.", "Together these used 34 vCPU-minutes."]}}